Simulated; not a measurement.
{"formula": "C16H13BrO2S", "space_group": "P-1", "property": "electric field gradients and quadrupole couplings", "method": {"name": "r²SCAN+rVV10", "program": "dft", "known_error": "In our tests on 74 crystals, 83 quadrupole couplings of various elements lay typically 10% from the measured ones, and within 25% four times in five, though small ones can be far off."}, "notes": ["The gradients are for atoms at rest. Vzz is the tensor's principal value of largest size. A coupling is the size of eQVzz/h, for the isotope's tabulated quadrupole moment Q (Stone, IAEA, INDC(NDS)-0833, 2021). A site's number counts its element's sites in the structure's order.", "Our tests had no ²H. Where water or a CH₃, NH₃ or NH₄ group turns, a measured coupling is an average, and can be far smaller.", "The remaining notes are on the crystal's structure and ground state.", "In a crystal of molecules, the gap in r²SCAN+rVV10 was typically 35 to 45% narrower than by G₀W₀ in our tests."], "values": {"sites": {"C1": {"Vzz_1e21_V_per_m2": 2.33, "asymmetry": 0.26}, "C2": {"Vzz_1e21_V_per_m2": 2.45, "asymmetry": 0.09}, "C3": {"Vzz_1e21_V_per_m2": 3.17, "asymmetry": 0.19}, "C4": {"Vzz_1e21_V_per_m2": -3.53, "asymmetry": 0.74}, "C5": {"Vzz_1e21_V_per_m2": 2.57, "asymmetry": 0.24}, "C6": {"Vzz_1e21_V_per_m2": 2.66, "asymmetry": 0.3}, "C7": {"Vzz_1e21_V_per_m2": 0.61, "asymmetry": 0.33}, "C8": {"Vzz_1e21_V_per_m2": 1.9, "asymmetry": 0.8}, "C9": {"Vzz_1e21_V_per_m2": -3.26, "asymmetry": 0.68}, "C10": {"Vzz_1e21_V_per_m2": 2.31, "asymmetry": 0.24}, "C11": {"Vzz_1e21_V_per_m2": 2.03, "asymmetry": 0.72}, "C12": {"Vzz_1e21_V_per_m2": 1.04, "asymmetry": 0.71}, "C13": {"Vzz_1e21_V_per_m2": -3.54, "asymmetry": 0.55}, "C14": {"Vzz_1e21_V_per_m2": 2.01, "asymmetry": 0.19}, "C15": {"Vzz_1e21_V_per_m2": 2.7, "asymmetry": 0.16}, "C16": {"Vzz_1e21_V_per_m2": 2.75, "asymmetry": 0.27}, "H1": {"Vzz_1e21_V_per_m2": 2.9, "asymmetry": 0.08, "isotope": "2H", "quadrupole_coupling_size_MHz": 0.2, "highest_NQR_line_MHz": 0.154}, "H2": {"Vzz_1e21_V_per_m2": 2.72, "asymmetry": 0.06, "isotope": "2H", "quadrupole_coupling_size_MHz": 0.188, "highest_NQR_line_MHz": 0.144}, "H3": {"Vzz_1e21_V_per_m2": 2.89, "asymmetry": 0.08, "isotope": "2H", "quadrupole_coupling_size_MHz": 0.2, "highest_NQR_line_MHz": 0.154}, "H4": {"Vzz_1e21_V_per_m2": 2.77, "asymmetry": 0.02, "isotope": "2H", "quadrupole_coupling_size_MHz": 0.191, "highest_NQR_line_MHz": 0.144}, "H5": {"Vzz_1e21_V_per_m2": 2.91, "asymmetry": 0.06, "isotope": "2H", "quadrupole_coupling_size_MHz": 0.201, "highest_NQR_line_MHz": 0.154}, "H6": {"Vzz_1e21_V_per_m2": 2.78, "asymmetry": 0.03, "isotope": "2H", "quadrupole_coupling_size_MHz": 0.192, "highest_NQR_line_MHz": 0.146}, "H7": {"Vzz_1e21_V_per_m2": 2.81, "asymmetry": 0.04, "isotope": "2H", "quadrupole_coupling_size_MHz": 0.194, "highest_NQR_line_MHz": 0.147}, "H8": {"Vzz_1e21_V_per_m2": 2.88, "asymmetry": 0.07, "isotope": "2H", "quadrupole_coupling_size_MHz": 0.199, "highest_NQR_line_MHz": 0.153}, "H9": {"Vzz_1e21_V_per_m2": 2.76, "asymmetry": 0.04, "isotope": "2H", "quadrupole_coupling_size_MHz": 0.191, "highest_NQR_line_MHz": 0.145}, "H10": {"Vzz_1e21_V_per_m2": 2.77, "asymmetry": 0.04, "isotope": "2H", "quadrupole_coupling_size_MHz": 0.191, "highest_NQR_line_MHz": 0.145}, "H11": {"Vzz_1e21_V_per_m2": 2.8, "asymmetry": 0.03, "isotope": "2H", "quadrupole_coupling_size_MHz": 0.193, "highest_NQR_line_MHz": 0.146}, "H12": {"Vzz_1e21_V_per_m2": 2.89, "asymmetry": 0.07, "isotope": "2H", "quadrupole_coupling_size_MHz": 0.2, "highest_NQR_line_MHz": 0.153}, "H13": {"Vzz_1e21_V_per_m2": 2.81, "asymmetry": 0.06, "isotope": "2H", "quadrupole_coupling_size_MHz": 0.194, "highest_NQR_line_MHz": 0.149}, "O1": {"Vzz_1e21_V_per_m2": 14.4, "asymmetry": 0.36, "isotope": "17O", "quadrupole_coupling_size_MHz": 8.9, "highest_NQR_line_MHz": 2.61}, "O2": {"Vzz_1e21_V_per_m2": 16.5, "asymmetry": 0.28, "isotope": "17O", "quadrupole_coupling_size_MHz": 10.2, "highest_NQR_line_MHz": 3.02}, "S": {"Vzz_1e21_V_per_m2": -19.5, "asymmetry": 0.2, "isotope": "33S", "quadrupole_coupling_size_MHz": 32.6, "highest_NQR_line_MHz": 16.4}, "Br": {"Vzz_1e21_V_per_m2": 73.7, "asymmetry": 0.13, "Vzz_axis": "towards a neighbouring C", "isotope": "79Br", "quadrupole_coupling_size_MHz": 550, "highest_NQR_line_MHz": 276}}}, "structure": {"cell": {"a": 7.697, "b": 8.165, "c": 12.027, "alpha": 76.94, "beta": 71.29, "gamma": 69.52}, "sites": [["C", "2i", 0.0753, 0.3879, 0.3354], ["C", "2i", 0.0883, 0.4031, 0.2158], ["C", "2i", 0.1391, 0.0246, 0.734], ["C", "2i", 0.1477, 0.22, 0.389], ["C", "2i", 0.1626, 0.9662, 0.847], ["C", "2i", 0.1722, 0.257, 0.1523], ["C", "2i", 0.1809, 0.2818, 0.0233], ["C", "2i", 0.23, 0.0704, 0.3302], ["C", "2i", 0.2352, -0.0032, 0.5225], ["C", "2i", 0.2436, 0.0897, 0.2096], ["C", "2i", 0.2566, 0.927, 0.6406], ["C", "2i", 0.2836, 0.9264, 0.4191], ["C", "2i", 0.3001, 0.8075, 0.8681], ["C", "2i", 0.3892, 0.3155, 0.6754], ["C", "2i", 0.3956, 0.7682, 0.6641], ["C", "2i", 0.4166, 0.7062, 0.778], ["H", "2i", 0.0176, 0.5016, 0.3827], ["H", "2i", 0.0271, 0.1453, 0.7181], ["H", "2i", 0.0352, 0.5326, 0.1692], ["H", "2i", 0.0395, 0.3005, 0.0117], ["H", "2i", 0.0729, 0.0442, 0.9177], ["H", "2i", 0.2254, 0.3978, 0.9762], ["H", "2i", 0.2821, 0.167, 0.9814], ["H", "2i", 0.3061, 0.9766, 0.1615], ["H", "2i", 0.3195, 0.4498, 0.6971], ["H", "2i", 0.3206, 0.2883, 0.618], ["H", "2i", 0.3866, 0.2201, 0.7552], ["H", "2i", 0.4932, 0.6934, 0.5927], ["H", "2i", 0.4736, 0.4159, 0.2062], ["O", "2i", 0.1533, 0.1762, 0.5048], ["O", "2i", 0.2764, 0.6794, 0.3139], ["S", "2i", 0.3641, 0.7001, 0.4026], ["Br", "2i", 0.3257, 0.7311, 0.025]], "relaxed_in": "r²SCAN+rVV10", "starting_structure": "a measured one from the Crystallography Open Database"}, "ground_state": {"method": "r²SCAN+rVV10", "program": "dft", "energy_above_hull_meV_per_atom": 221, "magnetic_order": "none"}, "notes_on_the_results": {"notes": ["By Löwdin's projections, Br's p orbital along the axis of Vzz holds 1.20 electrons, and the two across it 1.93 each on average. These counts move charge from anions to cations, so they compare only between sites with like neighbours, and to about 0.03 electron. In our tests such counts followed large changes of a gradient, but not always those of about 10%.", "The remaining notes are on the crystal's structure and ground state.", "Its volume ends 5% smaller than in the measured structure from which it began. The calculation leaves out thermal and zero-point expansion."]}, "run_times": {"this_property": ["r²SCAN+rVV10 single point with electric field gradients (66 atoms, 60 k-points): 29 s on 16 vCPUs (AMD EPYC).", "r²SCAN+rVV10 single point (66 atoms, 60 k-points): 46 s on 16 vCPUs (AMD EPYC).", "Together these used 20 vCPU-minutes."]}}